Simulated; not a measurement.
{"formula": "C10H6F3N", "space_group": "P2_12_12_1", "property": "Bader charges", "method": {"name": "r²SCAN+rVV10, with Bader's analysis of the density", "program": "our DFT code", "known_error": "In our tests on over 100 crystals, our DFT code's and VASP's mean charges of an element differed by 0.01 e in the median, and by about 0.3 e at most, in perchlorates, where our DFT code's match a calculation with all the electrons."}, "notes": ["Sites are numbered by element in the order of the structure's list, and are given only where an element's atoms differ by 0.05 e or more.", "A Bader charge is not an oxidation state: in a salt it's usually smaller, and in an alloy it also counts how the atoms share the space.", "Our own script averages the atoms' charges, and gives any maximum of the density on a bond between two like atoms of a non-metal or metalloid to those atoms.", "The remaining notes are on the crystal's structure and ground state.", "In a crystal of molecules, the gap in r²SCAN+rVV10 was typically 35 to 45% narrower than by G₀W₀ in our tests."], "structure": {"cell": {"a": 4.639, "b": 12.535, "c": 13.717}, "sites": [["C", "4a", 0.0102, 0.0871, 0.1208], ["C", "4a", 0.0463, 0.2624, 0.7059], ["C", "4a", 0.0853, 0.697, 0.7275], ["C", "4a", 0.0967, 0.0183, 0.2821], ["C", "4a", 0.0993, 0.5883, 0.1782], ["C", "4a", 0.1519, 0.0175, 0.1812], ["C", "4a", 0.1461, 0.5896, 0.0703], ["C", "4a", 0.1574, 0.2687, 0.9012], ["C", "4a", 0.1916, 0.6596, 0.3402], ["C", "4a", 0.2493, 0.662, 0.2384], ["H", "4a", -0.0105, 0.2557, 0.6297], ["H", "4a", 0.0485, 0.0875, 0.0429], ["H", "4a", 0.2107, 0.9634, 0.3293], ["H", "4a", 0.1975, 0.2724, 0.9794], ["H", "4a", 0.2434, 0.6388, 0.7516], ["H", "4a", 0.1931, 0.0386, 0.6518], ["N", "4a", 0.0327, 0.6988, 0.6302], ["F", "4a", 0.012, 0.5091, 0.0243], ["F", "4a", 0.0469, 0.6813, 0.0298], ["F", "4a", 0.0721, 0.4167, 0.5458]], "relaxed_in": "r²SCAN+rVV10", "starting_structure": "a measured one from the Crystallography Open Database"}, "values": {"mean_charges_e": {"C": 0.28, "H": 0.09, "N": -1.3, "F": -0.68}, "charges_of_unlike_sites_e": {"C1": -0.02, "C2": -0.03, "C3": 0.49, "C4": -0.02, "C5": 0.0, "C6": -0.02, "C7": 1.83, "C8": 0.61, "C9": -0.01, "C10": -0.01}, "mean_basin_volumes_Å3": {"C": 9.6, "H": 6.2, "N": 16.7, "F": 15.0}}, "ground_state": {"method": "r²SCAN+rVV10", "program": "our DFT code", "energy_above_hull_meV_per_atom": 304, "magnetic_order": "none"}, "notes_on_the_results": {"notes": ["The basins leave out 2% of the cell, where the density is under 0.001 electrons per bohr³.", "The remaining notes are on the crystal's structure and ground state.", "Its volume ends 5% smaller than in the measured structure from which it began. The calculation leaves out thermal and zero-point expansion."]}, "run_times": {"this_property": ["Our DFT code, r²SCAN+rVV10 single point with Bader charges (80 atoms, 48 k-points): 1.7 min on 16 vCPUs (Intel Xeon)."]}}